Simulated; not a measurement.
{"series": "Cu in place of Rh at the grain boundaries of RhAl (CsCl type)", "what_changes": "the boundary", "about": "These values are gathered from the members' own records, and the series may have further members that aren't given here. A pair of members is compared in the methods that have both. The methods disagree on it if two put it in opposite orders, each by more than any stated margin, and it's otherwise too close to tell if one is within that margin. Signs are counted likewise. A percentage is null where the mean size is within the margin. Agreement between methods doesn't show that they're right.", "quantities": [{"quantity": "segregation energy, in eV: the guest's lowest form at the boundary less its lowest in the bulk, so negative where it's bound", "methods_and_checks": ["r²SCAN relaxations, from a learned potential's search, with the other methods as single points on those structures, scaled to their own lattices. They're at 0 K, with one guest in a small periodic cell. A guest is kept to its named sort of site, in the bulk too, though it may prefer another. In our tests on 6 cases in conducting compounds, twice the area moved the lowest segregation energy by 0.03 eV on average (3% of the mean size, and at most 0.05 eV), and the change in the work of separation by 0.02 eV on average (2% of the mean size, and at most 0.03 eV). Harder searches on other potentials found a form over 0.05 eV lower, in the bulk or at the boundary, in 1 of 20 random cases, and on the faces in 1 of 20. The wider cells were of NiAl, RuAl and TiN, the searches were in those, ZrN and TaN, and neither had a silicide or an antisite. Too few measurements could be compared to pass or fail our segregation energies in conducting compounds. Against the only one, a loosely measured free energy in NiAl, r²SCAN bound the guest too strongly, by 438% of the measured size."], "members": [{"member": "Σ3 (112)[1-10] symmetric tilt boundary", "r²SCAN": -0.75, "PBEsol": -0.71, "RPBE": -0.68}, {"member": "Σ5 (310)[001] symmetric tilt boundary", "r²SCAN": -1.08, "PBEsol": -1.06, "RPBE": -1.0}, {"member": "Σ3 (111)[1-10] symmetric tilt boundary", "r²SCAN": -0.55, "PBEsol": -0.59, "RPBE": -0.5}], "agreement": {"margin": 0.05, "all methods": {"on_each_member's_sign": {"agree": 3, "disagree": 0}, "on_each_pair's_order": {"agree": 3, "disagree": 0}}, "PBEsol against r²SCAN": {"on_each_member's_sign": {"agree": 3, "disagree": 0}, "on_each_pair's_order": {"agree": 3, "disagree": 0}, "mean_difference": 0.00667, "mean_absolute_difference_as_percent_of_the_mean_size": 4.2, "mean_absolute_difference_in_changes_between_members_as_percent_of_their_mean_size": 15.1}, "RPBE against r²SCAN": {"on_each_member's_sign": {"agree": 3, "disagree": 0}, "on_each_pair's_order": {"agree": 3, "disagree": 0}, "mean_difference": 0.0667, "mean_absolute_difference_as_percent_of_the_mean_size": 8.4, "mean_absolute_difference_in_changes_between_members_as_percent_of_their_mean_size": 5.7}}}, {"quantity": "change in the ideal work of separation, in eV for each guest, when the boundary is parted into two free faces, with the guest in its lowest form on or just under either face", "methods_and_checks": ["r²SCAN relaxations, from a learned potential's search, with the other methods as single points on those structures, scaled to their own lattices. They're at 0 K, with one guest in a small periodic cell. A guest is kept to its named sort of site, in the bulk too, though it may prefer another. In our tests on 6 cases in conducting compounds, twice the area moved the lowest segregation energy by 0.03 eV on average (3% of the mean size, and at most 0.05 eV), and the change in the work of separation by 0.02 eV on average (2% of the mean size, and at most 0.03 eV). Harder searches on other potentials found a form over 0.05 eV lower, in the bulk or at the boundary, in 1 of 20 random cases, and on the faces in 1 of 20. The wider cells were of NiAl, RuAl and TiN, the searches were in those, ZrN and TaN, and neither had a silicide or an antisite. Too few measurements could be compared to pass or fail our changes to cohesion in conducting compounds. r²SCAN had the right sign for 0 of 2 guests that mechanical tests find to strengthen NiAl's boundaries, or for 2 of 2 with the guest left where the cut finds it. No other compound was checked."], "members": [{"member": "Σ3 (112)[1-10] symmetric tilt boundary", "r²SCAN": -0.5, "PBEsol": -0.57, "RPBE": -0.43}, {"member": "Σ5 (310)[001] symmetric tilt boundary", "r²SCAN": -0.11, "PBEsol": -0.24, "RPBE": -0.16}, {"member": "Σ3 (111)[1-10] symmetric tilt boundary", "note": "So its faces are metastable, and the value of a guest that disturbs them is unsure by up to about 0.3 eV. ", "r²SCAN": -1.15, "PBEsol": -1.16, "RPBE": -1.07}], "agreement": {"margin": 0.05, "all methods": {"on_each_member's_sign": {"agree": 3, "disagree": 0}, "on_each_pair's_order": {"agree": 3, "disagree": 0}}, "PBEsol against r²SCAN": {"on_each_member's_sign": {"agree": 3, "disagree": 0}, "on_each_pair's_order": {"agree": 3, "disagree": 0}, "mean_difference": -0.07, "mean_absolute_difference_as_percent_of_the_mean_size": 11.9, "mean_absolute_difference_in_changes_between_members_as_percent_of_their_mean_size": 11.5}, "RPBE against r²SCAN": {"on_each_member's_sign": {"agree": 3, "disagree": 0}, "on_each_pair's_order": {"agree": 3, "disagree": 0}, "mean_difference": 0.0333, "mean_absolute_difference_as_percent_of_the_mean_size": 11.4, "mean_absolute_difference_in_changes_between_members_as_percent_of_their_mean_size": 12.5}}}]}